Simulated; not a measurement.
{"step": "Zn(Me-amd)(C2H5)* → Zn(Me-amd)* + C2H5*", "abbreviations": {"Me-amd": "N,N'-dimethylacetamidinate, C4H9N2"}, "face": "Co(0001)", "about": "Part of a network of reactions for the thermal atomic layer deposition of Co on itself. The slab was cut from the crystal at rev-vdW-DF2's lattice (a = 2.478, c = 4.003 Å), and is 6.0 Å thick, with its lowest 50% of atoms held. It's a magnet in rev-vdW-DF2, with up to 1.7 μB on an atom, and the learned potentials that proposed its structures take no spin. In rev-vdW-DF2's tests of this slab with Cl, CO and an adatom, a finer k-mesh than the energies' moved an energy of adsorption by up to 0.02 eV (1.2%), a wider cell (where the site was the same) by 0.01 eV (0.7%), and more held layers by 0.02 eV (0.9%), where the percentages are of those energies' mean size. r²SCAN+rVV10 makes the clean slab a stronger magnet than rev-vdW-DF2 does (1.80 μB an atom against 1.67), and can stand apart on it: counted from CH₄ and H₂, it puts a C atom 0.67 eV higher, against at most 0.13 on the pure metals without spin.", "method": "Plane-wave PAW DFT in our DFT code. rev-vdW-DF2 made the structures and vibrations, from starts that learned potentials proposed, and r²SCAN+rVV10, optB88-vdW and RPBE are single points on those structures. optB88-vdW is close kin to rev-vdW-DF2, so their agreement shows little, and RPBE has no dispersion, so it binds large fragments too weakly. A star marks what is adsorbed. Each fragment is alone in its cell on a clean face, where a film that grows is crowded and rough. Energies are electronic, with no zero-point energy unless they say so. The slab is Co64, with its lowest 32 atoms held, in a cell of 0.85 nm² by 22.5 Å, with a dipole correction. Its k-mesh is 2×2 shifted for structures and 3×3 shifted for energies, which are extrapolated from a Gaussian smearing of 0.2 eV. Each energy had a search for lower electronic states. rev-vdW-DF2's also tested for a magnet, and the other methods have spin only where it found one. Wavenumbers are with the slab held still, so by the reduced mass the stretch of a bond to one of its atoms is too low, by up to about half where that atom is much the lighter. Reactants and products are each at their lowest found, and apart, from runs that aren't among those timed here. Free molecules and solids were relaxed in rev-vdW-DF2 too, in cells and meshes of their own, and each method has one cutoff for them and the slab. Atoms count as bonded within 1.22 times the sum of their covalent radii plus 0.1 Å, and hollows of different stacking aren't told apart.", "search": "The learned potential PET-MAD began 18 scans and 40 guesses with the bonds half made, and refined the lowest, which it also tried at 24 other places. Another learned potential climbed from 32 copies of the lowest tops. DFT tried 2 of the lowest paths, and a lower one may exist. Moves between sites and conformers are taken to be faster than the step. One calculator jumped between all these structures, which is the likely cause of any warning on its trajectory's energy.", "known_errors": ["Against 15 barriers of small molecules on Ru, Rh, Ir and NiAl, derived from measurements (three are those of functionals that match molecular beams, one of them RPBE), the mean absolute error was 0.41 eV (46% of the mean size) in rev-vdW-DF2, 0.50 (55%) in r²SCAN+rVV10, 0.35 (39%) in optB88-vdW and 0.16 (18%) in RPBE. On average rev-vdW-DF2 put the 7 from the gas 0.56 eV (77%) too low, the 5 splittings on the surface 0.29 eV (31%) too low and the 3 recombinations 0.28 eV (22%) too high. In rev-vdW-DF2, 29 differences between them of over 0.2 eV (0.87 on average) were 58% off, and 86% had the right sign. So rev-vdW-DF2 missed our pass mark (0.2 eV and 25%, with differences under 50% off and 85% right in sign). RPBE met it. Trends between faces are barely tested. No measured case had a halogen, a precursor or a large ligand, or was on Mo or a silicide.", "In all 26 whole reactions that were checked against tabulated enthalpies (of metal halides, carbonyls and RuO₄), all four methods put the way from the gaseous precursor to the film too far uphill, by a mean 1.6 to 1.9 eV a molecule (47% to 57% of the mean size). Their spread doesn't show this error, and how it's shared among the steps is unknown.", "A random 162 steps were searched again on PET-MAD alone, about three times as hard and from another seed. In rev-vdW-DF2 its top was over 0.1 eV lower (about 14% of a typical barrier) in 24, and that much higher in 11. Only 10 of the lower ones were converged saddles that lead to the products, and those were at most 0.5 eV lower.", "As a test of the program alone, VASP made r²SCAN+rVV10 single points on the same structures for 1099 steps of smaller fragments without spin. Its barriers differed from our DFT code's by a mean 0.004 eV (0.6% of their mean size), and by at most 0.03."], "outcome": "The top is a saddle that was converged on DFT's forces, with a negative curvature along its mode. DFT relaxations from its two sides gave the structures before and after it. Those could stop at 0.05 eV/Å, so either may be a shelf and no true minimum. The Zn–C distance is already 2.67 Å in the minimum before this saddle, which is past what counts as a bond. ", "top_above_the_free_molecule_eV": {"rev-vdW-DF2": -1.38, "r²SCAN+rVV10": -1.44, "optB88-vdW": -1.35, "RPBE": 1.54, "range": "2.98 eV, 209% of their mean size (0.09 eV without RPBE)", "signs": "differ, but only by RPBE's"}, "rates": {"about": "By transition-state theory, at kT/h over the highest in free energy of the top and the two sides, with no tunnelling, diffusion or count of equivalent paths. Where two fragments meet, a constant is per site, and is to be multiplied by both coverages. The adsorbate's atoms vibrate harmonically on a rigid slab, with imaginary modes and those under 50 cm⁻¹ raised to that, which understates the entropy of what is loosely bound.", "°C": [200, 300, 400], "backward": {"rev-vdW-DF2_zero_point_change_to_the_top_eV": -0.04, "rev-vdW-DF2_prefactor_over_the_top_at_300_°C_per_s": "4.9e+11", "log10_rate_constant_per_s": {"rev-vdW-DF2": [2.1, 3.8, 5.0], "r²SCAN+rVV10": [-2.6, -0.1, 1.7], "optB88-vdW": [2.1, 3.8, 5.0], "RPBE": [-5.9, -2.8, -0.6], "range": [8.0, 6.6, 5.6], "range_without_RPBE": [4.7, 3.9, 3.3]}}}, "in_rev-vdW-DF2": {"apart": {"Zn(Me-amd)*": "Zn to 3 Co; N to 1 Co", "C2H5*": "C to 3 Co; C to 1 Co"}, "along_the_path": {"before": {"eV_against_the_top_on_the_structures_mesh": -0.07, "parting_Zn1–C2_Å": 2.67, "bonded": "Zn to 3 Co; C to 2 Co; H to 1 Co; N to 1 Co; C to 1 Co; N to 2 Co"}, "top": {"eV_against_the_top_on_the_structures_mesh": 0.0, "parting_Zn1–C2_Å": 2.96, "bonded": "Zn to 4 Co; C to 1 Co (×2); N to 1 Co; N to 2 Co"}, "after": {"eV_against_the_top_on_the_structures_mesh": -0.23, "parting_Zn1–C2_Å": 3.6, "bonded": "Zn to 3 Co; C to 1 Co (×2); N to 1 Co; N to 2 Co"}}, "at_the_top": {"bonds_to_the_slab_Å": {"Zn1–Co(s)": [2.38, 2.4, 2.83, 2.85], "C2–Co(s)": [2.05], "N13–Co(s)": [2.1], "C14–Co(s)": [2.01], "N19–Co(s)": [1.96, 2.05]}, "own_bonds_Å": {"C2–C5": 1.53, "Zn1–N13": 2.08, "C9–N13": 1.47, "N13–C14": 1.44, "C14–C15": 1.52, "C14–N19": 1.45, "N19–C20": 1.48}, "bader_charge_e": -0.79, "bader_charges_e": {"Zn1": 0.45, "C2": -0.3, "C5": 0.01, "C9": 0.32, "N13": -1.03, "C14": 0.51, "C15": 0.02, "N19": -1.03, "C20": 0.29}, "work_function_eV": {"clean": 5.21, "with_it": 3.67}, "d_band_centre_of_the_bonded_atoms_when_clean_eV": -1.39, "moment_of_the_cell_μB": {"clean": 106.89, "with_it": 104.8}, "largest_move_of_a_slab_atom_Å": 0.19, "wavenumbers_cm-1": "74i 45 75 96 102 113 145 161 172 175 181 210 230 235 253 261 275 300 310 315 329 358 407 493 533 619 711 841 872 928 967 968 996 1035 1062 1069 1073 1114 1127 1137 1157 1186 1316 1336 1341 1374 1381 1395 1407 1412 1413 1426 1429 1434 1435 2541 2822 2868 2882 2884 2892 2929 2932 2945 2965 2970 2981 2998 3019", "structure_Å": "Zn1 0.00 0.00 1.99; C2 -1.46 2.57 1.93; H3 -2.38 3.25 1.91; H4 -1.88 1.66 2.40; C5 -0.42 3.23 2.85; H6 -0.77 3.24 3.90; H7 -0.22 4.27 2.55; H8 0.55 2.71 2.83; C9 -2.41 -1.81 3.01; H10 -3.08 -2.63 2.68; H11 -2.10 -2.01 4.05; H12 -3.01 -0.88 2.99; N13 -1.26 -1.64 2.12; C14 -0.40 -2.78 1.94; C15 -0.50 -3.90 2.96; H16 -0.29 -3.53 3.98; H17 -1.50 -4.35 2.96; H18 0.22 -4.69 2.72; N19 0.95 -2.36 1.60; C20 1.86 -2.20 2.76; H21 1.39 -1.59 3.55; H22 2.13 -3.18 3.19; H23 2.78 -1.70 2.43; Co(s) -1.88 -1.13 0.18; Co(s) 0.67 -1.13 -0.02; Co(s) -0.73 1.18 0.06; Co(s) 1.77 1.04 0.05; Co(s) -1.95 3.22 0.06; Co(s) -0.77 -3.31 0.04; Co(s) 1.74 -3.26 0.05"}}, "notes": ["Zn(Me-amd)(C2H5)* has no energy, as it relaxed to Zn(C2H5)* + Me-amd*.", "No barrier was sought between the gas and its adsorbed state."], "run_times": ["a search for a fragment's poses with the learned potential PET-MAD (87 atoms): 1,370 s on 16 vCPUs (AMD EPYC).", "a search for a step's saddles with the learned potential PET-MAD (87 atoms): 1,954 s on 16 vCPUs (Intel Xeon).", "rev-vdW-DF2 search for a saddle and its ends in our DFT code, with the learned potential PET-MAD choosing the steps, 4 runs (87 atoms): 706 to 3,217 s each on 16 vCPUs (AMD EPYC, Intel Xeon).", "rev-vdW-DF2 relaxation of a slab in our DFT code (64 atoms): 82 s on 16 vCPUs (Intel Xeon).", "rev-vdW-DF2 single point on a slab in our DFT code, with a search for lower electronic states, 3 runs (64 to 87 atoms): 138 to 313 s each on 16 vCPUs (Intel Xeon).", "r²SCAN+rVV10 single point on a slab in our DFT code, with a search for lower electronic states, 2 runs (64 to 87 atoms): 241 to 2,240 s each on 16 vCPUs (AMD EPYC, Intel Xeon).", "optB88-vdW single point on a slab in our DFT code, with a search for lower electronic states, 2 runs (64 to 87 atoms): 277 to 338 s each on 16 vCPUs (Intel Xeon).", "RPBE single point on a slab in our DFT code, with a search for lower electronic states, 2 runs (64 to 87 atoms): 124 to 187 s each on 16 vCPUs (AMD EPYC, Intel Xeon).", "searches for saddles and their ends with a learned potential, and not DFT (87 atoms): 38 s on one shared H100.", "rev-vdW-DF2 relaxation of a held top in our DFT code, with the learned potential PET-MAD choosing the steps (87 atoms): 245 s on 16 vCPUs (Intel Xeon).", "rev-vdW-DF2 force constants of an adsorbate by finite differences in our DFT code, 4 runs (87 atoms): 714 to 1,437 s each on 16 vCPUs (AMD EPYC, Intel Xeon)."]}